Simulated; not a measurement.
{"formula": "SrRu2Ga2B", "space_group": "P4/mmm", "property": "orbital make-up of the electronic states", "method": {"name": "r²SCAN, with Löwdin's projections of the states", "program": "our DFT code", "known_error": "In our tests on 61 crystals, our DFT code and VASP agreed within 0.05 eV on a centre and 1 point on a share nine times in ten, but another choice of orbitals often changes a share by 10 to 60% of itself, and typically moves a centre by 0.1 eV, or by 0.3 for an early metal's d and 0.7 for a metal's p."}, "notes": ["Our DFT code projects the states on free atoms' orbitals, made orthogonal by Löwdin's method, and our own script averages over energy, so counts and shares are approximate.", "A shell's centre is the mean energy of the middle 80% of its filled states, over all its element's atoms, and its marks are the means around their 10% and 90% points. Its count includes its share of the bonds, so a formally empty shell has one too.", "Energies are from the Fermi level, and states are counted down to −12 eV, or −17 for Ga 4s, Ga 4p and B 2p. A shell may have gaps between its marks, so its centre is a mean and needn't be a level. Weight in a distant band can pull a mark far out, and the centre too.", "Densities of states are of both spins, and are converged to about 5%, except beside narrow peaks and in dips. Those at the Fermi level are averaged over about 0.1 eV, so beside a steep edge they take in its tail.", "The rest of the states lies in shells that aren't named, such as most elements' outer s, or in no orbital, as between the atoms. Most metals' empty p shells aren't projected on, so their neighbours' counts and shares take in part of that weight.", "The empty d shell of Sr is projected on for the shares, and not for the counts.", "The d shell of Sr is wide enough to take in part of the neighbours' states, so its weight at the Fermi level can be too high."], "values": {"filled_shells": {"Ru 4d": {"electrons_per_atom": 7.4, "centre_eV": -2.49, "lower_mark_eV": -5.4, "upper_mark_eV": -0.7}, "Ga 4s": {"electrons_per_atom": 1.2, "centre_eV": -6.61, "lower_mark_eV": -8.3, "upper_mark_eV": -3.3}, "Ga 4p": {"electrons_per_atom": 2.2, "centre_eV": -2.69, "lower_mark_eV": -6.4, "upper_mark_eV": -0.6}, "B 2p": {"electrons_per_atom": 2.3, "centre_eV": -3.53, "lower_mark_eV": -5.7, "upper_mark_eV": -1.4}}, "states_at_the_fermi_level_per_eV_per_atom": 0.36, "mean_states_per_eV_per_atom_in_ranges_from_the_fermi_level": {"−1.5 to 0 eV": 0.7, "−0.3 to 0 eV": 0.44, "0 to 0.3 eV": 0.35, "0 to 1.5 eV": 0.27}, "shares_at_the_fermi_level_percent": {"Ru 4d": 47, "Ga 4p": 27, "Sr 4d": 12, "B 2p": 6, "Ga 4s": 2, "the rest": 6}, "states_at_the_fermi_level_per_eV_per_atom_of_its_element": {"Sr 4d": 0.26, "Ru 4d": 0.51, "Ga 4s": 0.027, "Ga 4p": 0.3, "B 2p": 0.12}}, "structure": {"cell": {"a": 4.198, "c": 5.689}, "sites": [["Sr", "1a", 0, 0, 0], ["Ru", "2e", 0, 0.5, 0.5], ["Ga", "2h", 0.5, 0.5, 0.2421], ["B", "1b", 0, 0, 0.5]], "relaxed_in": "r²SCAN", "starting_structure": "a calculated one from the Alexandria database"}, "ground_state": {"method": "r²SCAN", "program": "our DFT code", "energy_above_hull_meV_per_atom": 0, "magnetic_order": "none"}, "notes_on_the_results": {"notes": ["Within 1.5 eV of the Fermi level the density of states, per eV and atom and averaged over about 0.1 eV, is highest (1.06) at −1.35 eV. Within 1.5 eV of the Fermi level it is lowest (0.11) at +0.80 eV."]}, "run_times": {"this_property": ["Our DFT code, r²SCAN single point with density of states, 2 runs (6 atoms, 486 k-points, 3,072-point k-mesh for the density of states): 30 to 35 s each on 4 vCPUs (AMD EPYC).", "Of these, the runs added for the analysis of the shells (methods run: r²SCAN) used 2.0 vCPU-minutes.", "Of these, the runs added for the analysis of the Fermi level (methods run: r²SCAN) used 2.3 vCPU-minutes.", "A calculation may also rest on runs that weren't added for it."]}}